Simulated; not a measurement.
{"formula": "ZnBeTe2", "space_group": "Pmn2_1", "property": "point defect", "of": {"defect": "F on Te's site", "site": ["Te", "2a", 0, 0.3887, 0.2672]}, "method": {"name": "HSE06 supercell at one k-point, with the atoms held where r²SCAN+rVV10 left them after a search in PBEsol, and corrected for its size", "program": "VASP 6.6.1, with our DFT code for the band gap and the permittivities, and pydefect 0.10.1 for the correction"}, "notes": ["Charges from +1 to −1 were calculated, in a supercell of 48 atoms whose images lie 10.2 Å apart. There, at one mean-value k-point, away from Γ, VASP relaxed 13 defect structures with PBEsol, and then, with r²SCAN+rVV10, the best at each charge that the defect held. A relaxation stops, often at its first step in the second functional, once it is predicted to gain under 4 meV more in the first or 8 meV in the second, and that gain is counted. One that runs out of steps may have up to 50 meV left. The size correction (after Kumagai and Oba) uses a static permittivity of 9.2 to 9.4 by axis. Of two sites it is on the one that is lowest at a charge of +1, by 0.02 eV in PBEsol. Its other charges were started only there, and on another site its levels may differ.", "Only the nearest neighbours are listed, so longer bonds may be left out.", "The remaining notes are on the crystal's structure and ground state.", "The gap in r²SCAN+rVV10 is typically 20 to 30% too narrow, by our tests.", "With spin–orbit coupling a gap in r²SCAN+rVV10 is usually too narrow, so it needn't be nearer the real one than the gap without."], "caution": "Some of these results are doubtful; see the notes after them.", "values": {"host_band_gap_eV": 2.63, "stable_charges": [1, -1], "transition_levels": [{"charges": "+1/-1", "above_valence_band_eV": 1.36, "below_conduction_band_eV": 1.26}]}, "structure": {"cell": {"a": 4.134, "b": 8.298, "c": 5.859}, "sites": [["Zn", "2a", 0, 0.1342, 0], ["Be", "2a", 0, 0.6169, 0.0014], ["Te", "2a", 0, 0.3887, 0.2672], ["Te", "2a", 0, 0.8625, 0.229]], "relaxed_in": "r²SCAN+rVV10", "starting_structure": "a calculated one from the Alexandria database"}, "ground_state": {"method": "r²SCAN+rVV10", "program": "our DFT code", "energy_above_hull_meV_per_atom": 13, "magnetic_order": "none"}, "notes_on_the_results": {"notes": ["VASP then ran HSE06 on four of the defect's structures and on the perfect cell, with the atoms held. Those are the states that were stable in r²SCAN or might become so, and the hybrid hasn't tested any other charge. The valence-band top is the perfect cell's highest level, moved by r²SCAN's step from its k-point to the true top, and the gap of 2.6 eV is HSE06's by our DFT code. These values leave out spin–orbit coupling, which narrows the ground state's gap by 0.25 eV.", "As the Fermi level rises through the gap, the defect's charge goes from +1 to −1. (+1/−1) lies 1.36 eV above the valence-band top and 1.26 eV below the conduction-band bottom. It takes more than one electron at once (negative U), and there the charge 0 lies 0.43 eV higher.", "Counting from the valence-band top, the study from r²SCAN+rVV10's energies, in the same gap, has (+1/−1) at 1.23 eV.", "At a charge of +1, it has 2 Be at 1.61 Å, where Te had 3 Be at 2.45 to 2.48 Å and 1 Zn at 2.63 Å (of which 1 Zn is now 3.85 Å away and 1 Be is now 3.93 Å away), and lies 1.1 Å off the site. At a charge of −1, it has 2 Be at 1.60 Å, where Te had 3 Be at 2.45 to 2.48 Å and 1 Zn at 2.63 Å (of which 1 Zn is now 3.01 Å away and 1 Be is now 3.52 Å away), and lies 1.3 Å off the site, and one Zn atom has moved 1.6 Å off its site.", "HSE06 often makes so wide a gap too narrow, by a few tenths of an eV or, in the widest, by over 2 eV, so levels may lie further from one edge or both than is given, and one just inside the true gap may be missed."], "on_the_method": {"known_error": "Twenty donors' levels were 0.13 eV from measured ones on average, but the eight deeper than 0.1 eV were 0.3 off and the worst 1.2."}}, "run_times": {"this_property": ["Our DFT code, r²SCAN single point, 2 runs (8 atoms): 7 s (48 k-points) and 15 s (210 k-points) on 4 vCPUs (AMD EPYC).", "Our DFT code, r²SCAN single point with band energies, 2 runs (8 atoms, 48 k-points): 13 s (bands at 18 k-points) and 26 s (bands at 87 k-points) on 4 vCPUs (AMD EPYC).", "Our DFT code, HSE06 single point with band energies (8 atoms, 64 k-points, bands at 1 k-point): 46 s on 16 vCPUs (Intel Xeon).", "Our DFT code, r²SCAN single point with band energies (8 atoms, 108 k-points, bands at 4 k-points): 11 s on 4 vCPUs (Intel Xeon).", "Our DFT code, r²SCAN DFPT Γ-point phonons, permittivity and Born charges with their ground state (8 atoms, 80 k-points, 350-point k-mesh for the density and further k-points of its own for the field's response): 74 s on 16 vCPUs (Intel Xeon).", "pydefect, finite-size charge corrections, 18 runs: 2 to 4 s each on 4 vCPUs (AMD EPYC), summing to 47 s.", "Its runs, timed or not, include those on the perfect crystal, and the semilocal search for the defect's structures."]}}